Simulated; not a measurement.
{"material": "Ruddlesden–Popper Sr₃Ti₂O₇, as a (001) film clamped to the lattice of SrMoO₃", "wanted": "its permittivity, soft modes and gap, as a capacitor's dielectric", "series": ["Ruddlesden–Popper Srₙ₊₁TiₙO₃ₙ₊₁, as a (001) film clamped to the lattice of SrMoO₃: n changes", "Ruddlesden–Popper Sr₃Ti₂O₇, as a (001) film clamped to the lattice of an electrode: the electrode changes"], "method": "Plane-wave PAW DFT in VASP 6.6.1 (a patched build, r10), at 0 K and without spin, in a neutral periodic cell, Sr₆Ti₄O₁₄. It has a cutoff of 600 eV, mostly the GW potentials, a correction for Pulay stress, and 16 k-points, moved a quarter of a step off Γ. The learned potential PET-MAD searched for distortions from 33 shaken starts, and PBEsol relaxed its lowest minimum. Each functional relaxed the atoms and the lattice itself, and went on downhill wherever a vibration at Γ was unstable, alone or with a strain, whose stiffness was taken from the learned potential. So only distortions with this cell's period were tried. The film is a bulk cell with no surfaces, which can stretch and shear out of its plane. Its strain is counted from the stress-free cell's lattice in the same functional, made tetragonal at its own volume, and is positive in tension. The electrode gives only its lattice, which is relaxed in that functional without spin. The misfit is between the two crystals' lattices, each averaged to its ideal phase's symmetry. Force constants are by central differences: along all 69 directions in PBEsol, and along the soft and polar ones (17 in r²SCAN+rVV10 and 17 in the LDA) in the others, with PBEsol's between the rest. Optical permittivities and Born charges are by perturbation theory, which VASP doesn't have for meta-GGAs. So each permittivity that is labelled r²SCAN+rVV10 has that functional's structure and forces, but PBEsol's optical part and Born charges on that structure. For fields of 1 MV/cm, the atoms are relaxed at fixed strain under the field's forces on their zero-field Born charges, with the symmetry that the field leaves. Gaps are on a finer mesh through Γ. A hybrid's is for the r²SCAN+rVV10 structure, as PBEsol's gap there plus the hybrid's change from it on a coarse mesh. The dielectric-dependent hybrid is PBE0 with its share of exact exchange set to 1 over PBEsol's mean optical permittivity there.", "definitions": "Permittivities are relative and at fixed strain, for one domain with classical ions at 0 K, and have no part from moving walls, hopping defects or carriers. a, b and c are the conventional axes of the ideal Ruddlesden–Popper structure, as this cell deforms them. Where it shears them, values along a, b and c are along the three perpendicular directions that lie nearest to them. A mean is a third of the trace. A numerical range is for every force constant being 0.1 eV/Å² stiffer or softer, and a permittivity is given as over a value where a direction that carries a dipole is too flat to resolve. The permittivity between two fields is the change in electric displacement over the change in field, each applied to the relaxed cell. An axis's soft mode is the lowest transverse vibration that gives at least a tenth of the ions' permittivity along it, or else the one that gives most. Where several give about a tenth, a slight change in the forces can change which that is. Even with no strain, a film's plane can split equal vibrations, and so their share. A negative frequency is an imaginary one. A polar distortion is one that allows a polarisation which the ions on their ideal sites wouldn't, and may be only a dopant's off-centring. Shifts are from the nearest ideal sites, less the anions' mean shift. Their polarisation has no part from the electrons, and includes that of the atoms that move around a dopant or vacancy, which isn't ferroelectricity. Space groups hold within 0.012 Å, and coordinations are Hoppe's effective ones. A cell's framework is the bonds of the cations on Ti's sites, up to 1.3 times each one's mean length. The cell counts as its phase while it keeps most of the ideal framework's bonds, gains few others, and keeps roughly its shape, so it may be tilted, distorted, or rebuilt around a dopant.", "known_errors": ["Against measurements, where the first method is judged by marks that were set beforehand. In these checks alone, a cell with any polar distortion counts as having a 1/ε of 0, since none of the measured crystals is ferroelectric.", "1/ε of titanates and KTaO₃ at room temperature, in r²SCAN+rVV10, PBEsol and the LDA: 5 values are off by a mean 46%, 61% and 32%, or with signs −43%, −61% and −12% (mark 20%). That misses. Scored again afterwards, with each polar cell's own permittivity: 5 values are off by a mean 36%, 42% and 32%, or with signs −33%, −41% and −12%.", "1/ε of rutile, titanates and BaZrO₃ under 50 K, in r²SCAN+rVV10, PBEsol and the LDA: 6 values are off by a mean 32%, 49% and 31%, or with signs −27%, −49% and −2.7% (mark 20%). That misses.", "1/ε between undoped oxides or their axes, in r²SCAN+rVV10, PBEsol and the LDA: 20 changes are off by 23%, 24% and 26% of their mean size (mark 50%); the sign is right in 20, 20 and 20 of 20 (mark 80%). That passes. Scored again afterwards, with each polar cell's own permittivity: 20 changes are off by 24%, 26% and 26% of their mean size; the sign is right in 20, 19 and 20 of 20.", "Whether a crystal, alloy or strained film is ferroelectric when cold, in r²SCAN+rVV10, PBEsol and the LDA: it's right in 17, 15 and 17 of 19 (mark 80%). That passes.", "Anatase's soft mode under strain, with no measurement on strained rutile, in r²SCAN+rVV10, PBEsol and the LDA: 3 changes are off by 113%, 121% and 62% of their mean size (mark 50%); the sign is right in 3, 3 and 3 of 3 (mark 100%). That misses.", "SrTiO₃'s permittivity between ±1 MV/cm at room temperature, from a fit that is probably extrapolated, and which of two directions in rutile a field lowers more, in r²SCAN+rVV10, PBEsol and the LDA: 1 value is off by 39%, 54% and 17%, or with signs 39%, 54% and 17% (mark 30%); the sign is right in 1, 1 and 1 of 1 (mark 100%). That misses.", "Undoped oxides' soft modes at room temperature, in r²SCAN+rVV10, PBEsol and the LDA: 11 values are off by a mean 17%, 27% and 15%, or with signs −14%, −27% and −9% (mark 15%). That misses.", "Lattice constants from rutile to RuO₂, IrO₂ and SnO₂, in r²SCAN+rVV10, PBEsol and the LDA: 6 changes are off by 10%, 17% and 16% of their mean size (mark 20%); the sign is right in 6, 6 and 6 of 6 (mark 100%). That passes.", "Undoped oxides' lattice constants at room temperature, in r²SCAN+rVV10, PBEsol and the LDA: 12 values are off by a mean 0.2%, 0.3% and 1.2%, or with signs −0.2%, −0.3% and −1.2% (mark 0.5%). That passes.", "Undoped oxides' optical permittivity, which for the first method is PBEsol's on its structure, in r²SCAN+rVV10, PBEsol and the LDA: 7 values are off by a mean 15%, 16% and 15%, or with signs 15%, 16% and 15% (mark 10%). That misses.", "Undoped oxides' gaps, mostly optical ones, in HSE06, the dielectric-dependent hybrid, r²SCAN+rVV10, PBEsol and the LDA: 18 values are off by a mean 8%, 6%, 29%, 42% and 40%, or with signs −2.6%, 3.0%, −29%, −42% and −40% (mark 10%); 11 changes are off by 38%, 20%, 38%, 48% and 43% of their mean size (mark 50%); the sign is right in 10, 11, 10, 9 and 10 of 11 (mark 80%). That passes.", "A ferroelectric cell's permittivity is that of one frozen domain. So a dopant or strain that makes it more polar can lower it here, and yet raise it at room temperature, by bringing the Curie point nearer. No such permittivity has a check against measurements.", "A finer k-mesh moved a soft mode's force constant by up to 0.1 eV/Å² in rutile, anatase and SrTiO₃, which is about 3% of a permittivity of 100, and 30% of one of 1,000. Equivalent axes can differ by as much. Four cases were repeated whole on finer meshes, which moved their gaps by under 1%.", "In the first 63 repeats in Quantum ESPRESSO, with other potentials, PBEsol's 1/ε differed by a median 3%. Soft crystals differed more: KTaO₃'s permittivity was about 330 here and 2,500 there, and BaO's 109 and 75.", "The learned potential slightly favours polar forms. Of the first 135 cells that were searched again from another seed, two ended lower, by 1 and 4 meV per formula unit. "], "doubts": ["Some of these results are doubtful; see the notes after them."], "static_permittivity_normal_to_the_film": {"r²SCAN+rVV10": 24.0, "PBEsol": 25.1, "LDA": 23.3}, "static_permittivity_along_a_b_c": {"r²SCAN+rVV10": [167, 167, 24.0], "PBEsol": [136, 136, 25.1], "LDA": [200, 200, 23.3]}, "mean_static_permittivity": {"r²SCAN+rVV10": 119, "PBEsol": 99.3, "LDA": 141}, "principal_static_permittivities": {"r²SCAN+rVV10": [24.0, 114, 220], "PBEsol": [25.1, 102, 171], "LDA": [23.3, 173, 228]}, "optical_permittivity_along_a_b_c": {"PBEsol on the r²SCAN+rVV10 structure": [5.36, 5.36, 5.25], "PBEsol": [5.34, 5.34, 5.24], "LDA": [5.42, 5.42, 5.29]}, "normal to the film": {"static_permittivity's_numerical_range": {"r²SCAN+rVV10": [23.8, 24.2], "PBEsol": [24.9, 25.4], "LDA": [23.1, 23.6]}, "permittivity_between_fields_of_±1_MV_per_cm": {"r²SCAN+rVV10": 24.0, "PBEsol": 25.2, "LDA": 23.4}, "polarisation_gained_in_each_field_uC_per_cm2": {"r²SCAN+rVV10": [2.04, 2.04], "PBEsol": [2.14, 2.14], "LDA": [1.98, 1.98]}, "energy_stored_in_each_field_J_per_cm3": {"r²SCAN+rVV10": [1.02, 1.02], "PBEsol": [1.07, 1.07], "LDA": [0.99, 0.99]}}, "soft_mode_along_a_b_c_per_cm": {"r²SCAN+rVV10": [81, 81, 197], "PBEsol": [84, 84, 190], "LDA": [82, 82, 201]}, "its_share_of_the_ions'_permittivity": {"r²SCAN+rVV10": [0.52, 0.52, 0.19], "PBEsol": [0.25, 0.25, 0.29], "LDA": [0.36, 0.36, 0.26]}, "the_cell's_lowest_and_highest_optical_vibration_per_cm": {"PBEsol": [48, 784]}, "gap_eV": {"r²SCAN+rVV10": 2.39, "PBEsol": 2.04, "LDA": 1.95, "HSE06": 3.52, "dielectric-dependent hybrid": 3.7}, "dielectric-dependent_hybrid's_share_of_exact_exchange": 0.188, "space_group": {"r²SCAN+rVV10": "Fmm2, with a polar distortion", "PBEsol": "Cmc2_1, with a polar distortion", "LDA": "Cmc2_1, with a polar distortion"}, "a_b_c_A": {"r²SCAN+rVV10": [3.961, 3.961, 20.056], "PBEsol": [3.951, 3.951, 19.991], "LDA": [3.919, 3.919, 19.784]}, "angles_deg": {"r²SCAN+rVV10": [90.0, 90.0, 90.0], "PBEsol": [90.0, 90.0, 90.0], "LDA": [90.0, 90.0, 90.0]}, "volume_per_formula_unit_A3": {"r²SCAN+rVV10": 157.34, "PBEsol": 156.04, "LDA": 151.93}, "mean_polar_shift_of_Ti_along_a_b_c_A": {"r²SCAN+rVV10": [-0.063, 0.063, 0.0], "PBEsol": [-0.07, 0.07, 0.0], "LDA": [-0.051, 0.051, 0.0]}, "polarisation_of_the_ions'_shifts_by_formal_charges_uC_per_cm2": {"r²SCAN+rVV10": 11.3, "PBEsol": 13.1, "LDA": 9.9}, "mean_angle_at_the_anions_that_join_octahedra_deg": {"r²SCAN+rVV10": 176.0, "PBEsol": 174.8, "LDA": 175.0}, "saddles_that_it_left": {"PBEsol": ["Fmm2, with a vibration of 32i per cm, for a gain of 0.61 meV per formula unit"]}, "as_a_film": {"normal_along_a_b_c": [0.0, 0.0, 1.0], "electrode's_a_A": {"r²SCAN+rVV10": [3.961], "PBEsol": [3.951], "LDA": [3.919]}, "strain_of_a_that_sets_the_plane_percent": {"r²SCAN+rVV10": [1.81], "PBEsol": [1.67], "LDA": [1.8]}, "mean_stress_in_the_plane_GPa": {"r²SCAN+rVV10": 4.7, "PBEsol": 3.8, "LDA": 5.0}, "energy_over_the_stress-free_cell_meV_per_formula_unit": {"r²SCAN+rVV10": 92.1, "PBEsol": 71.3, "LDA": 94.4}}, "what_explains_them_in_r²SCAN+rVV10": {"by_element": {"Sr": {"mean_bond_A": 2.7, "shortest_bond_A": 2.458, "coordination": 9.6, "largest_shift_A": 0.08, "mean_PBEsol_born_charge_along_a_b_c_e": [2.44, 2.44, 2.69]}, "Ti": {"mean_bond_A": 1.96, "shortest_bond_A": 1.917, "coordination": 5.8, "largest_shift_A": 0.1, "mean_PBEsol_born_charge_along_a_b_c_e": [6.6, 6.6, 5.94]}, "O": {"largest_shift_A": 0.05, "mean_PBEsol_born_charge_along_a_b_c_e": [-2.93, -2.93, -2.85]}}, "framework's_bonds": {"ideal": 24, "lost": 0, "new": 0}, "valence_edge": {"over_the_mean_potential_at_the_oxygen_cores_eV": 122.05, "elements'_shares": {"O": 0.98}}, "conduction_edge": {"over_the_mean_potential_at_the_oxygen_cores_eV": 124.44, "elements'_shares": {"Ti": 0.91, "O": 0.05}}}, "changes": {"from": "Ruddlesden–Popper Sr₃Ti₂O₇, as a (001) film at 0% biaxial strain", "1000 over the static permittivity normal to the film": {"r²SCAN+rVV10": 5.9, "PBEsol": 5.8, "LDA": 5.8, "methods_agree_on_the_sign": "yes"}, "1000 over the mean static permittivity": {"r²SCAN+rVV10": -1.5, "PBEsol": 2.9, "LDA": -4.0, "methods_agree_on_the_sign": "no"}, "the permittivity between fields of ±1 MV/cm normal to the film": {"r²SCAN+rVV10": -3.9, "PBEsol": -4.3, "LDA": -3.6, "methods_agree_on_the_sign": "yes"}, "the gap, in eV": {"r²SCAN+rVV10": 0.04, "PBEsol": 0.12, "LDA": 0.04, "HSE06": 0.05, "dielectric-dependent hybrid": 0.09, "methods_agree_on_the_sign": "yes"}}, "r²SCAN+rVV10_structure": {"cell_A": [[3.961, 3.961, 0.0], [3.961, -3.961, 0.0], [-1.981, -1.981, -10.028]], "fractional_positions": {"Sr": "0.1836 0.4948 0.3672; 0.0000 0.4915 0.0000; 0.6836 0.9948 0.3672; 0.3164 0.9948 0.6328; 0.5000 0.9915 0.0000; 0.8164 0.4948 0.6328", "Ti": "0.4023 0.4898 0.8046; 0.0977 0.9898 0.1954; 0.9023 0.9898 0.8046; 0.5977 0.4898 0.1954", "O": "0.1557 0.2541 0.8078; 0.1521 0.7541 0.8078; 0.3061 0.5071 0.6122; 0.3479 0.2541 0.1922; 0.6521 0.2541 0.8078; 0.1939 0.0071 0.3878; 0.8061 0.0071 0.6122; 0.0000 0.0086 0.0000; 0.3443 0.7541 0.1922; 0.6557 0.7541 0.8078; 0.8479 0.7541 0.1922; 0.8443 0.2541 0.1922; 0.6939 0.5071 0.3878; 0.5000 0.5086 0.0000"}}, "notes_on_the_results": {"doubts": ["The functionals end in different space groups, which adds to their differences.", "In r²SCAN+rVV10, PBEsol and the LDA the cell is polar, so its permittivity may be a frozen ferroelectric's, and far from that at room temperature."]}, "run_times": ["a search with the learned potential PET-MAD, 3 runs (20 to 24 atoms): 75 to 119 s each on 16 vCPUs (AMD EPYC, Intel Xeon).", "PBEsol relaxation in VASP, 6 runs (20 to 24 atoms): 228 to 813 s each on 16 vCPUs (AMD EPYC, Intel Xeon).", "PBEsol forces on displaced atoms in VASP, 9 runs (24 atoms): 649 to 1,280 s each on 16 vCPUs (AMD EPYC).", "r²SCAN+rVV10 relaxation in VASP, 3 runs (20 to 24 atoms): 973 to 2,019 s each on 16 vCPUs (AMD EPYC).", "PBEsol permittivity and Born charges by perturbation theory in VASP, 3 runs (24 atoms): 1,501 to 2,142 s each on 16 vCPUs (AMD EPYC).", "r²SCAN+rVV10 forces on displaced atoms in VASP, 7 runs (24 atoms): 761 to 2,254 s each on 16 vCPUs (AMD EPYC, Intel Xeon).", "r²SCAN+rVV10 relaxation under constant forces in VASP (24 atoms): 712 s on 16 vCPUs (Intel Xeon).", "r²SCAN+rVV10 levels on a fine mesh in VASP (24 atoms): 482 s on 16 vCPUs (AMD EPYC).", "PBEsol relaxation under constant forces in VASP (24 atoms): 280 s on 16 vCPUs (AMD EPYC).", "PBEsol levels on a fine mesh in VASP, 3 runs (24 atoms): 179 to 245 s each on 16 vCPUs (AMD EPYC).", "LDA relaxation in VASP, 3 runs (20 to 24 atoms): 263 to 934 s each on 16 vCPUs (AMD EPYC, Intel Xeon).", "LDA forces on displaced atoms in VASP, 5 runs (24 atoms): 183 to 832 s each on 16 vCPUs (AMD EPYC, Intel Xeon).", "LDA permittivity and Born charges by perturbation theory in VASP (24 atoms): 1,272 s on 16 vCPUs (AMD EPYC).", "LDA relaxation under constant forces in VASP (24 atoms): 333 s on 16 vCPUs (AMD EPYC).", "LDA levels on a fine mesh in VASP (24 atoms): 172 s on 16 vCPUs (AMD EPYC).", "HSE06 single point in VASP, 2 runs (24 atoms): 591 to 593 s each on 32 vCPUs (AMD EPYC, Intel Xeon).", "dielectric-dependent hybrid single point in VASP (24 atoms): 602 s on 32 vCPUs (AMD EPYC)."]}